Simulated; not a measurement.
{"formula": "CoGeTe3", "space_group": "R-3", "property": "electric field gradients and quadrupole couplings", "method": {"name": "r²SCAN+rVV10", "program": "dft", "known_error": "In our tests on 74 crystals, 83 quadrupole couplings of various elements lay typically 10% from the measured ones, and within 25% four times in five, though small ones can be far off."}, "notes": ["The gradients are for atoms at rest. Vzz is the tensor's principal value of largest size. A coupling is the size of eQVzz/h, for the isotope's tabulated quadrupole moment Q (Stone, IAEA, INDC(NDS)-0833, 2021).", "Spin–orbit coupling is left out, which can move the gradients at and beside Te. In our tests it moved some heavy elements' by next to nothing, and Bi's in Bi₂Se₃ by over half.", "The remaining notes are on the crystal's structure and ground state.", "With spin–orbit coupling a gap in r²SCAN+rVV10 is usually too narrow, so it needn't be nearer the real one than the gap without."], "caution": "The crystal's structure or ground state is in some doubt; see the notes after the results.", "values": {"sites": {"Co": {"Vzz_1e21_V_per_m2": 0.013, "asymmetry": 0.0, "Vzz_axis": "along c", "isotope": "59Co", "quadrupole_coupling_size_MHz": 0.132, "highest_NQR_line_MHz": 0.028}, "Ge": {"Vzz_1e21_V_per_m2": -7.13, "asymmetry": 0.0, "isotope": "73Ge", "quadrupole_coupling_size_MHz": 33.8, "highest_NQR_line_MHz": 5.63}, "Te": {"Vzz_1e21_V_per_m2": 37.7, "asymmetry": 0.47}}}, "structure": {"cell": {"a": 6.674, "c": 19.97}, "sites": [["Co", "6c", 0, 0, 0.1656], ["Ge", "6c", 0, 0, 0.44], ["Te", "18f", 0.0031, 0.3887, 0.4221]], "relaxed_in": "r²SCAN+rVV10", "starting_structure": "a calculated one from the Alexandria database"}, "ground_state": {"method": "r²SCAN+rVV10", "program": "dft", "energy_above_hull_meV_per_atom": 39, "magnetic_order": "none"}, "notes_on_the_results": {"notes": ["By Löwdin's projections, Co's d orbitals hold 7.95 electrons, and dxy + dx²−y² − (dxz + dyz)/2 − dz² is +0.02, with z along the axis of Vzz. These counts move charge from anions to cations, so they compare only between sites with like neighbours, and to about 0.03 electron. A positive imbalance makes Vzz more positive, but uneven p orbitals, which aren't counted, often outweigh it.", "The remaining notes are on the crystal's structure and ground state.", "In r²SCAN+rVV10, a gap as narrow as this crystal's is often half the real one, or less."]}, "run_times": {"this_property": ["r²SCAN+rVV10 single point with electric field gradients (10 atoms, 196 k-points): 32 s on 4 vCPUs (AMD EPYC).", "r²SCAN+rVV10 single point (10 atoms, 196 k-points): 44 s on 4 vCPUs (AMD EPYC).", "Together these used 5.1 vCPU-minutes."]}}